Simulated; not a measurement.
{"formula": "Sr2CdGe2OS6", "space_group": "P-42_1m", "property": "the gap and the moments in a hybrid functional", "method": {"name": "a hybrid functional, starting from the crystal as relaxed in r²SCAN", "program": "dft", "settings": {"hybrid": "r2SCAN0"}, "run_in": "r²SCAN0", "as_run": ["The DFT code calculated the crystal as relaxed in r²SCAN, with no atom moved, in r²SCAN0, which has 25% exact exchange at every range, with the rest of exchange and correlation from r²SCAN."], "in_general": "Bands and any moments are made self-consistent in the hybrid from the ground state's magnetic order, with atoms held and without spin–orbit coupling. The less a crystal screens, the more exact exchange it needs. In our tests against 125 nonmagnetic solids' measured gaps, HSE06 was mostly nearer where PBE0 gave under 5 eV, which averaged 0.5 too wide. PBE0 was nearer above. Beyond 6.5 eV both fell short. The DFT code gives the levels and the moments, and our own scripts find the band edges among them."}, "notes": ["The DFT code calculated the crystal as relaxed in r²SCAN, with no atom moved, in r²SCAN0, which has 25% exact exchange at every range, with the rest of exchange and correlation from r²SCAN."], "values": {"band_gap_by_r²SCAN0_in_eV": 4.59}, "structure": {"cell": {"a": 9.665, "c": 6.24}, "sites": [["Sr", "4e", 0.1558, 0.6558, 0.4875], ["Cd", "2a", 0, 0, 0], ["Ge", "4e", 0.3762, 0.8762, 0.0951], ["O", "2c", 0, 0.5, 0.788], ["S", "4e", 0.3664, 0.8664, 0.7507], ["S", "8f", 0.0623, 0.1848, 0.7345]], "relaxed_in": "r²SCAN", "starting_structure": "a measured one from the Crystallography Open Database"}, "notes_on_the_results": {"notes": ["Band gap (r²SCAN0): 4.59 eV, indirect, from A to Γ. The least direct gap is 4.65 eV, at Γ. r²SCAN's own gap is 2.90 eV, from Z to Γ, and its least direct gap is 2.98 eV."]}, "run_times": {"this_calculation": ["r²SCAN0 single point with band energies (24 atoms, 16 k-points, bands at 2 k-points): 50 s on 16 vCPUs (AMD EPYC)."]}}